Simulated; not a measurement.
{"material": "amorphous Hf₅₄Si₂₄Ta₂₂ oxide", "family": "amorphous high-κ oxides", "design": {"base": "Hf", "second": "Si", "second_percent": 24, "third": "Ta", "third_percent": 22, "fourth": null, "fourth_percent": 0, "nitrogen": 0}, "nominal_atomic_percent": {"Hf": 17.36, "O": 67.85, "Si": 7.72, "Ta": 7.07}, "method": "One cell of this glass, which learned potentials quenched from the melt and DFT then relaxed. One cell's values scatter about the glass's. Springs kept the hot anions from pairing. So fast a quench leaves more disorder than a real glass has, and the composition may really crystallise or unmix. VASP then calculated the cells in r²SCAN+rVV10 at one k-point, without spin. A cell counts as relaxed if no force is over 0.15 eV/Å. A learned potential proposes how the ions follow a strain or a field, and directions in which it slides are pinned. That can leave one cell's modulus a fifth too high. The moduli are Voigt's averages, an upper bound. Neighbours are counted within 1.32 times the cation's usual distance to its three nearest anions, and their means are over the cations. The mean bond length averages each kind of bond's median. The formation energy is from the elements' crystals and molecules, whose runs had their own cutoff and k-meshes, with no correction. The electrons' responses are plain r²SCAN's. The spectrum is of independent electrons on a finer mesh, with the empty bands raised by HSE06's shift. Tauc's line is fitted where α is 30,000 to 200,000 per cm, and no gap is given where it ends well below the cells' lowest transitions. The index is at 633 nm, from ε∞ in a finite field, with that spectrum's dispersion.", "check_against_measurements": {"summary": "Against measurements on dense films and bulk glasses of oxides and oxynitrides, this method's mean error, and its root-mean-square error in a change, were: density 1% low and 5% (45 cases); Young's modulus 18% low and 21% (29 cases); index 1% high and 3% (34 cases); dielectric constant κ 3% low and 37% (76 cases); Tauc gap 13% low and 23% (31 cases, and 1 with no value). Over amorphous materials of all sorts, they were 1% high and 2% for 50 bond lengths, and 1% high and 13% for 53 coordination numbers. No formation energy or thermal conductivity was compared.", "properties": {"density": {"bar": "met", "least_change_taken_as_resolved": "12%"}, "Young's modulus": {"bar": "missed, with an error in a change of 21% (23% among films), against a bar of 11% and 64% for predicting no change", "least_change_taken_as_resolved": "26%"}, "refractive index": {"bar": "missed, with an error in a change of 4.1% among films, against a bar of 3.5% and 19% for predicting no change", "least_change_taken_as_resolved": "7%"}, "dielectric constant κ": {"bar": "missed, with an error in a change of 37% (45% among films), against a bar of 15% and 90% for predicting no change", "least_change_taken_as_resolved": "57%"}, "Tauc gap": {"bar": "missed, with an error in a change of 23%, against a bar of 9% and 39% for predicting no change", "least_change_taken_as_resolved": "26%"}, "mean bond length": {"bar": "missed, with an error in a change of 2.7% among films, against a bar of 2% and 22% for predicting no change", "least_change_taken_as_resolved": "4%"}, "mean coordination number": {"bar": "missed, with an error in a change of 13% (15% among films), against a bar of 10% and 69% for predicting no change", "least_change_taken_as_resolved": "17%"}}}, "atoms_in_the_cell": {"Hf": 18, "O": 67, "Si": 8, "Ta": 6}, "density_g_per_cm3": 7.215, "youngs_modulus_gpa": 132.248, "mean_coordination": 5.5, "mean_bond_length_angstrom": 1.987, "formation_energy_ev_per_atom": -3.362, "static_dielectric_constant": 13.636, "refractive_index": 1.95, "tauc_gap_ev": 4.812, "bulk_modulus_gpa": 109.573, "shear_modulus_gpa": 50.91, "electronic_dielectric_constant": 3.694, "hse06_gap_between_levels_at_gamma_ev": 4.728, "failures": [], "structure_from_the_learned_potential": {"cubic_cell_side_angstrom": 10.921, "positions_angstrom": {"Hf": [[4.812, 1.41, 2.866], [7.689, 9.151, 9.665], [7.019, 1.739, 8.17], [0.679, 3.293, 9.339], [0.517, 9.554, 10.412], [2.321, 8.283, 7.308], [7.478, 3.437, 0.919], [5.938, 6.594, 10.573], [1.808, 6.137, 4.82], [4.065, 2.293, 10.721], [7.38, 7.026, 7.158], [7.953, 8.582, 3.702], [5.125, 7.432, 4.736], [4.237, 0.078, 6.42], [10.307, 8.826, 6.642], [4.341, 4.852, 2.267], [2.179, 2.48, 4.793], [9.649, 1.253, 10.824]], "O": [[10.508, 4.173, 7.963], [4.557, 0.522, 9.994], [6.19, 8.08, 2.956], [10.654, 1.61, 9.189], [5.268, 5.436, 9.158], [6.395, 7.814, 8.784], [3.303, 1.987, 6.704], [3.743, 8.082, 3.162], [10.734, 8.8, 1.402], [6.644, 1.395, 3.52], [0.802, 7.286, 6.365], [9.452, 10.173, 10.302], [10.47, 4.189, 2.603], [8.425, 5.747, 5.779], [3.303, 6.873, 8.274], [10.853, 6.114, 4.124], [0.444, 6.278, 1.464], [0.526, 1.761, 5.571], [4.442, 10.324, 2.495], [2.234, 9.804, 5.837], [8.434, 5.69, 8.372], [2.342, 5.244, 2.872], [1.394, 2.375, 2.755], [7.21, 3.658, 7.43], [3.72, 9.804, 8.112], [5.107, 2.638, 8.776], [7.945, 6.959, 10.637], [8.83, 4.542, 10.801], [2.666, 2.883, 9.091], [4.009, 3.127, 3.458], [4.504, 6.803, 1.094], [3.889, 9.088, 10.85], [1.303, 5.04, 10.511], [2.055, 10.656, 9.931], [5.479, 6.422, 6.664], [8.746, 8.422, 7.814], [9.881, 8.677, 4.493], [9.981, 10.688, 6.394], [5.053, 5.69, 3.857], [10.324, 6.661, 9.874], [0.411, 0.438, 0.898], [3.534, 0.764, 4.504], [7.057, 8.12, 5.443], [6.397, 8.782, 0.38], [1.724, 10.659, 2.954], [3.062, 3.797, 0.891], [5.925, 0.909, 6.726], [1.566, 7.846, 10.514], [8.593, 1.761, 1.743], [0.201, 2.961, 0.372], [1.899, 4.286, 5.407], [5.578, 2.357, 1.135], [7.893, 2.159, 10.144], [7.825, 4.233, 2.781], [3.835, 4.474, 7.244], [7.16, 10.771, 8.868], [6.03, 4.86, 0.799], [1.462, 8.16, 3.765], [0.633, 9.063, 8.264], [9.177, 1.183, 4.335], [3.069, 1.206, 1.233], [3.264, 7.291, 5.636], [8.951, 2.04, 6.905], [4.68, 9.515, 5.125], [9.563, 3.717, 5.122], [8.844, 6.934, 2.904], [8.111, 10.293, 2.768]], "Si": [[4.458, 5.851, 7.83], [8.154, 0.948, 3.125], [3.587, 10.212, 9.735], [9.912, 1.253, 5.788], [0.731, 6.538, 10.78], [8.908, 5.882, 9.931], [1.588, 0.961, 1.894], [3.794, 3.008, 7.87]], "Ta": [[1.157, 4.251, 1.579], [4.861, 8.693, 1.558], [9.205, 4.989, 3.78], [2.91, 9.619, 4.029], [8.915, 4.139, 6.905], [10.763, 7.75, 2.904]]}}, "structure_relaxed_by_dft": {"cubic_cell_side_angstrom": 10.88, "positions_angstrom": {"Hf": [[4.784, 1.392, 2.852], [7.663, 9.125, 9.644], [7.014, 1.745, 8.114], [0.685, 3.267, 9.282], [0.522, 9.535, 10.351], [2.308, 8.245, 7.303], [7.449, 3.434, 0.912], [5.902, 6.584, 10.529], [1.804, 6.115, 4.802], [4.066, 2.29, 10.678], [7.34, 7.015, 7.144], [7.915, 8.551, 3.693], [5.104, 7.4, 4.74], [4.229, 0.066, 6.396], [10.254, 8.79, 6.623], [4.325, 4.823, 2.256], [2.191, 2.476, 4.769], [9.609, 1.255, 10.763]], "O": [[10.457, 4.176, 7.947], [4.584, 0.505, 9.992], [6.156, 8.029, 2.953], [10.631, 1.573, 9.12], [5.264, 5.387, 9.125], [6.342, 7.79, 8.765], [3.292, 1.962, 6.673], [3.711, 8.027, 3.166], [10.713, 8.769, 1.373], [6.616, 1.377, 3.507], [0.79, 7.255, 6.345], [9.411, 10.136, 10.275], [10.401, 4.179, 2.567], [8.4, 5.758, 5.747], [3.282, 6.824, 8.262], [10.816, 6.079, 4.09], [0.447, 6.261, 1.444], [0.534, 1.761, 5.552], [4.404, 10.269, 2.496], [2.229, 9.77, 5.838], [8.385, 5.673, 8.343], [2.327, 5.228, 2.858], [1.373, 2.387, 2.734], [7.149, 3.672, 7.371], [3.731, 9.75, 8.081], [5.104, 2.609, 8.731], [7.912, 6.942, 10.601], [8.826, 4.534, 10.771], [2.67, 2.865, 9.06], [3.975, 3.104, 3.463], [4.461, 6.75, 1.108], [3.9, 9.004, 10.785], [1.3, 5.018, 10.451], [2.082, 10.627, 9.896], [5.452, 6.397, 6.644], [8.697, 8.399, 7.811], [9.831, 8.63, 4.492], [9.927, 10.652, 6.375], [5.013, 5.658, 3.861], [10.292, 6.667, 9.822], [0.41, 0.439, 0.879], [3.522, 0.754, 4.485], [7.024, 8.106, 5.436], [6.382, 8.748, 0.406], [1.695, 10.639, 2.96], [3.054, 3.781, 0.882], [5.923, 0.891, 6.683], [1.592, 7.83, 10.447], [8.56, 1.759, 1.725], [0.198, 2.936, 0.347], [1.891, 4.272, 5.404], [5.563, 2.361, 1.148], [7.866, 2.177, 10.088], [7.763, 4.208, 2.784], [3.825, 4.444, 7.198], [7.143, 10.747, 8.845], [6.007, 4.85, 0.793], [1.444, 8.138, 3.758], [0.62, 9.046, 8.232], [9.151, 1.186, 4.313], [3.064, 1.205, 1.233], [3.246, 7.27, 5.635], [8.916, 2.043, 6.892], [4.665, 9.471, 5.1], [9.517, 3.693, 5.099], [8.806, 6.911, 2.876], [8.094, 10.248, 2.745]], "Si": [[4.442, 5.811, 7.808], [8.129, 0.949, 3.105], [3.609, 10.163, 9.701], [9.881, 1.26, 5.766], [0.748, 6.524, 10.718], [8.883, 5.869, 9.893], [1.575, 0.968, 1.881], [3.789, 2.983, 7.835]], "Ta": [[1.139, 4.24, 1.562], [4.826, 8.631, 1.569], [9.152, 4.975, 3.768], [2.883, 9.585, 4.018], [8.869, 4.14, 6.877], [10.712, 7.718, 2.878]]}}, "run_times": ["melt and quench on the learned potential PET-MAD-S 1.6 (100 atoms): 4,284 s on 4 vCPUs (Intel Xeon).", "r²SCAN+rVV10 relaxation in VASP, 6 runs (99 to 103 atoms): 372 to 1,477 s each on 16 vCPUs (AMD EPYC, Intel Xeon).", "r²SCAN response to a field in VASP, 4 runs (99 to 103 atoms): 1,122 to 2,468 s each on 16 vCPUs (AMD EPYC, Intel Xeon).", "r²SCAN+rVV10 force constants in VASP, 4 runs (99 to 103 atoms): 664 to 814 s each on 16 vCPUs (AMD EPYC).", "r²SCAN+rVV10 elastic constants in VASP, 6 runs (99 to 103 atoms): 885 to 1,379 s each on 16 vCPUs (AMD EPYC, Intel Xeon).", "HSE06 levels in VASP, 4 runs (99 to 103 atoms): 115 to 305 s each on 16 vCPUs (AMD EPYC).", "r²SCAN optical spectrum in VASP, 4 runs (99 to 103 atoms): 574 to 1,220 s each on 16 vCPUs (AMD EPYC).", "melt and quench on the learned potential PET-MAD-S 1.6 (with VASP's single points, to correct its pressure), 5 runs (99 to 103 atoms): 6,460 to 14,265 s each on 4 vCPUs (AMD EPYC).", "r²SCAN response to a field in VASP (again, by damped steps, as the Born charges had missed their sum rule) (103 atoms): 3,026 s on 16 vCPUs (Intel Xeon)."]}